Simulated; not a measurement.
{"material": "amorphous Al₄₉Si₃₂Hf₁₉ oxynitride with 20% N", "family": "amorphous high-κ oxides", "design": {"base": "Al", "second": "Si", "second_percent": 32, "third": "Hf", "third_percent": 19, "fourth": null, "fourth_percent": 0, "nitrogen": 20}, "nominal_atomic_percent": {"Al": 18.88, "Hf": 7.32, "N": 12.29, "O": 49.18, "Si": 12.33}, "method": "One cell of this glass, which learned potentials quenched from the melt and DFT then relaxed. One cell's values scatter about the glass's. Springs kept the hot anions from pairing. So fast a quench leaves more disorder than a real glass has, and the composition may really crystallise or unmix. VASP then calculated the cells in r²SCAN+rVV10 at one k-point, without spin. A cell counts as relaxed if no force is over 0.15 eV/Å. A learned potential proposes how the ions follow a strain or a field, and directions in which it slides are pinned. That can leave one cell's modulus a fifth too high. The moduli are Voigt's averages, an upper bound. Neighbours are counted within 1.32 times the cation's usual distance to its three nearest anions, and their means are over the cations. The mean bond length averages each kind of bond's median. The formation energy is from the elements' crystals and molecules, whose runs had their own cutoff and k-meshes, with no correction. The electrons' responses are plain r²SCAN's. The spectrum is of independent electrons on a finer mesh, with the empty bands raised by HSE06's shift. Tauc's line is fitted where α is 30,000 to 200,000 per cm, and no gap is given where it ends well below the cells' lowest transitions. The index is at 633 nm, from ε∞ in a finite field, with that spectrum's dispersion.", "check_against_measurements": {"summary": "Against measurements on dense films and bulk glasses of oxides and oxynitrides, this method's mean error, and its root-mean-square error in a change, were: density 1% low and 5% (45 cases); Young's modulus 18% low and 21% (29 cases); index 1% high and 3% (34 cases); dielectric constant κ 3% low and 37% (76 cases); Tauc gap 13% low and 23% (31 cases, and 1 with no value). Over amorphous materials of all sorts, they were 1% high and 2% for 50 bond lengths, and 1% high and 13% for 53 coordination numbers. No formation energy or thermal conductivity was compared.", "properties": {"density": {"bar": "met", "least_change_taken_as_resolved": "12%"}, "Young's modulus": {"bar": "missed, with an error in a change of 21% (23% among films), against a bar of 11% and 64% for predicting no change", "least_change_taken_as_resolved": "26%"}, "refractive index": {"bar": "missed, with an error in a change of 4.1% among films, against a bar of 3.5% and 19% for predicting no change", "least_change_taken_as_resolved": "7%"}, "dielectric constant κ": {"bar": "missed, with an error in a change of 37% (45% among films), against a bar of 15% and 90% for predicting no change", "least_change_taken_as_resolved": "57%"}, "Tauc gap": {"bar": "missed, with an error in a change of 23%, against a bar of 9% and 39% for predicting no change", "least_change_taken_as_resolved": "26%"}, "mean bond length": {"bar": "missed, with an error in a change of 2.7% among films, against a bar of 2% and 22% for predicting no change", "least_change_taken_as_resolved": "4%"}, "mean coordination number": {"bar": "missed, with an error in a change of 13% (15% among films), against a bar of 10% and 69% for predicting no change", "least_change_taken_as_resolved": "17%"}}}, "atoms_in_the_cell": {"Al": 18, "Hf": 7, "N": 12, "O": 47, "Si": 12}, "density_g_per_cm3": 4.373, "youngs_modulus_gpa": 145.467, "mean_coordination": 4.541, "mean_bond_length_angstrom": 1.844, "formation_energy_ev_per_atom": -2.793, "static_dielectric_constant": 8.692, "refractive_index": 1.806, "tauc_gap_ev": 5.231, "bulk_modulus_gpa": 103.563, "shear_modulus_gpa": 57.456, "electronic_dielectric_constant": 3.189, "hse06_gap_between_levels_at_gamma_ev": 4.729, "failures": [], "structure_from_the_learned_potential": {"cubic_cell_side_angstrom": 10.445, "positions_angstrom": {"Al": [[10.074, 3.244, 10.105], [4.047, 0.404, 2.37], [3.87, 2.462, 8.364], [10.045, 0.165, 4.614], [6.983, 7.169, 7.546], [5.084, 8.358, 9.447], [2.682, 0.732, 5.0], [0.66, 5.291, 8.223], [2.505, 4.977, 10.283], [3.296, 8.058, 0.902], [5.409, 0.326, 5.22], [8.118, 2.143, 4.764], [9.461, 8.857, 2.331], [4.25, 2.622, 0.764], [4.303, 3.43, 5.313], [3.875, 8.196, 3.789], [4.55, 8.533, 6.503], [2.103, 8.077, 8.427]], "Hf": [[2.682, 5.239, 2.824], [1.229, 1.051, 1.659], [0.777, 3.585, 5.049], [0.799, 0.964, 7.657], [5.264, 5.756, 1.095], [4.063, 5.352, 7.822], [7.651, 0.006, 7.27]], "N": [[2.87, 0.931, 8.289], [4.454, 6.36, 3.056], [7.472, 1.831, 3.086], [5.182, 7.361, 7.877], [6.359, 4.05, 1.625], [0.418, 8.865, 8.376], [3.342, 4.115, 1.309], [3.225, 8.9, 9.654], [3.305, 0.996, 0.689], [8.208, 3.571, 10.106], [8.206, 8.423, 7.329], [1.044, 0.107, 10.248]], "O": [[5.037, 7.764, 0.658], [2.428, 6.529, 1.042], [9.559, 0.326, 6.467], [6.427, 9.48, 9.524], [4.229, 1.627, 5.292], [7.275, 1.673, 8.287], [5.538, 3.612, 4.1], [7.75, 9.681, 1.623], [0.194, 7.7, 6.006], [2.9, 3.857, 8.869], [8.85, 10.195, 9.61], [1.593, 1.861, 5.963], [10.417, 2.334, 8.626], [5.263, 2.678, 9.665], [3.82, 9.683, 4.978], [0.124, 10.216, 2.791], [2.585, 1.041, 3.258], [9.288, 5.207, 4.745], [4.565, 3.452, 7.099], [7.097, 0.904, 5.531], [5.169, 7.71, 5.026], [8.492, 9.816, 3.909], [7.124, 6.081, 0.36], [0.233, 2.582, 1.166], [9.886, 2.001, 4.494], [2.284, 7.505, 4.289], [4.985, 1.924, 2.216], [2.717, 3.883, 4.449], [8.927, 4.974, 2.001], [0.709, 5.004, 3.303], [3.473, 9.109, 2.308], [6.887, 5.823, 4.398], [9.812, 6.409, 8.123], [9.997, 8.44, 0.693], [4.476, 5.379, 5.703], [4.395, 5.559, 9.761], [0.694, 4.689, 9.891], [7.002, 1.249, 0.377], [0.824, 4.47, 6.71], [7.395, 5.66, 6.911], [5.64, 9.886, 6.779], [7.764, 3.486, 5.719], [9.614, 7.318, 3.116], [1.246, 9.905, 5.185], [5.739, 10.223, 3.413], [2.71, 8.301, 6.755], [2.216, 6.292, 8.406]], "Si": [[9.781, 7.853, 7.429], [7.32, 0.146, 3.038], [7.821, 5.046, 5.504], [2.713, 0.149, 9.782], [6.174, 2.889, 2.811], [5.309, 6.129, 4.517], [6.987, 2.43, 9.67], [1.582, 8.314, 5.487], [10.299, 9.411, 9.914], [7.476, 10.202, 0.054], [9.679, 5.741, 3.208], [7.767, 4.674, 0.887]]}}, "structure_relaxed_by_dft": {"cubic_cell_side_angstrom": 10.435, "positions_angstrom": {"Al": [[10.058, 3.242, 10.095], [4.04, 0.412, 2.376], [3.862, 2.456, 8.352], [10.048, 0.156, 4.611], [6.966, 7.149, 7.549], [5.064, 8.356, 9.434], [2.682, 0.738, 5.011], [0.66, 5.271, 8.217], [2.505, 4.977, 10.275], [3.285, 8.063, 0.906], [5.407, 0.325, 5.222], [8.125, 2.131, 4.765], [9.441, 8.848, 2.337], [4.25, 2.62, 0.772], [4.309, 3.432, 5.307], [3.884, 8.188, 3.785], [4.535, 8.529, 6.491], [2.09, 8.063, 8.421]], "Hf": [[2.688, 5.23, 2.827], [1.231, 1.056, 1.667], [0.779, 3.584, 5.039], [0.787, 0.953, 7.649], [5.251, 5.768, 1.076], [4.031, 5.35, 7.802], [7.634, 0.002, 7.276]], "N": [[2.87, 0.921, 8.268], [4.469, 6.36, 3.054], [7.477, 1.831, 3.082], [5.162, 7.35, 7.865], [6.346, 4.045, 1.607], [0.41, 8.864, 8.362], [3.343, 4.112, 1.309], [3.209, 8.891, 9.646], [3.309, 0.985, 0.689], [8.202, 3.579, 10.083], [8.187, 8.41, 7.327], [1.036, 0.118, 10.235]], "O": [[5.028, 7.771, 0.657], [2.447, 6.523, 1.045], [9.545, 0.322, 6.455], [6.408, 9.479, 9.508], [4.229, 1.631, 5.291], [7.252, 1.676, 8.272], [5.553, 3.618, 4.104], [7.735, 9.681, 1.617], [0.182, 7.693, 5.991], [2.893, 3.856, 8.858], [8.831, 10.196, 9.587], [1.586, 1.862, 5.963], [10.399, 2.338, 8.612], [5.249, 2.68, 9.656], [3.819, 9.672, 4.989], [0.142, 10.19, 2.785], [2.578, 1.047, 3.267], [9.301, 5.18, 4.75], [4.551, 3.451, 7.088], [7.099, 0.886, 5.515], [5.176, 7.707, 5.026], [8.495, 9.796, 3.891], [7.122, 6.087, 0.35], [0.207, 2.57, 1.172], [9.893, 1.992, 4.479], [2.284, 7.495, 4.275], [4.98, 1.924, 2.228], [2.725, 3.877, 4.436], [8.911, 4.962, 2.008], [0.718, 4.999, 3.289], [3.474, 9.107, 2.313], [6.906, 5.82, 4.412], [9.806, 6.392, 8.109], [9.965, 8.445, 0.693], [4.474, 5.38, 5.696], [4.383, 5.561, 9.74], [0.696, 4.68, 9.891], [6.99, 1.261, 0.372], [0.879, 4.482, 6.692], [7.392, 5.638, 6.928], [5.638, 9.872, 6.78], [7.782, 3.465, 5.732], [9.605, 7.308, 3.124], [1.253, 9.896, 5.193], [5.731, 10.21, 3.414], [2.7, 8.273, 6.747], [2.199, 6.283, 8.417]], "Si": [[9.76, 7.838, 7.419], [7.312, 0.15, 3.038], [7.829, 5.027, 5.519], [2.709, 0.151, 9.767], [6.178, 2.89, 2.804], [5.323, 6.127, 4.512], [6.975, 2.446, 9.655], [1.576, 8.297, 5.477], [10.282, 9.411, 9.902], [7.458, 10.204, 0.049], [9.671, 5.728, 3.208], [7.758, 4.674, 0.879]]}}, "run_times": ["melt and quench on the learned potential PET-MAD-S 1.6 (with VASP's single points, to correct its pressure), 6 runs (96 to 101 atoms): 10,241 to 10,900 s each on 4 vCPUs (AMD EPYC).", "r²SCAN+rVV10 relaxation in VASP, 6 runs (96 to 101 atoms): 216 to 3,542 s each on 16 vCPUs (AMD EPYC, Intel Xeon).", "r²SCAN response to a field in VASP, 4 runs (96 to 101 atoms): 949 to 1,003 s each on 16 vCPUs (AMD EPYC).", "r²SCAN+rVV10 force constants in VASP, 4 runs (96 to 101 atoms): 590 to 704 s each on 16 vCPUs (AMD EPYC, Intel Xeon).", "r²SCAN+rVV10 elastic constants in VASP, 6 runs (96 to 101 atoms): 551 to 1,048 s each on 16 vCPUs (AMD EPYC, Intel Xeon).", "HSE06 levels in VASP, 4 runs (96 to 101 atoms): 135 to 229 s each on 16 vCPUs (AMD EPYC).", "r²SCAN optical spectrum in VASP, 4 runs (96 to 101 atoms): 292 to 670 s each on 16 vCPUs (AMD EPYC, Intel Xeon)."]}